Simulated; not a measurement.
{"formula": "ScHTe", "space_group": "P-6m2", "property": "relaxed structure and formation energy", "method": {"name": "r²SCAN", "program": "dft", "known_error": "On compounds other than oxides and halides in our tests, it missed measured formation enthalpies by 0.06 eV per atom and volumes by 1.6% on average. Its competing phases and elements may have used any of our builds. Put on one zero, their energies agreed within 0.13 meV per atom in nine of ten, but about one magnetic run in fifty ended in another state."}, "notes": ["A learned potential took the relaxation's first steps, and DFT finished it. No distortion of lower symmetry was looked for, except any that an order of spins or orbitals brings, so the crystal may be unstable against one.", "The values with spin–orbit coupling rest on a further run, with no atom moved. All the others leave it out.", "The hull is built from a list of measured and predicted phases of these elements, in the same method. Most of those were relaxed by a learned potential and then loosely by DFT, which in a few left the potential's cell as it was.", "In our tests the cohesive energies of 22 transition metals missed by 0.4 eV per atom on average, and a compound carries its elements' errors in proportion.", "The formation energy leaves out zero-point energy, which matters with so much hydrogen.", "The formation energy is relative to hcp Sc (ferromagnetic in r²SCAN, unlike the real metal; the moments lower that metal by about 40 meV per Sc atom), H₂ molecules and trigonal Te.", "Our list of phases has no other structure of this formula, so none was compared."], "caution": "Some of these results are doubtful; see the notes after them.", "structure": {"cell": {"a": 3.795, "c": 4.017}, "sites": [["Sc", "1a", 0, 0, 0], ["H", "1c", "1/3", "2/3", 0], ["Te", "1f", "2/3", "1/3", 0.5]], "relaxed_in": "r²SCAN", "before_relaxation": {"source": "a calculated one, made by putting other elements into a structure from the Materials Project or the Crystallography Open Database and relaxing it with the learned potential PET-OMat", "space_group": "P-6m2", "cell": {"a": 3.774, "c": 4.06}, "sites": [["Sc", "1a", 0, 0, 0], ["H", "1c", "1/3", "2/3", 0], ["Te", "1f", "2/3", "1/3", 0.5]]}}, "values": {"formation_energy_eV_per_atom": -1.055, "energy_above_hull_meV_per_atom": 14, "cohesive_energy_eV_per_atom": 3.93, "band_gap_eV": 0.83, "gap_is_direct": false, "least_direct_gap_eV": 0.85, "density_g_per_cm3": 5.75, "volume_Å3_per_atom": 16.7, "magnetic_order": "none", "formation_energy_with_spin_orbit_eV_per_atom": -1.05, "band_gap_with_spin_orbit_eV": 0.78, "least_direct_gap_with_spin_orbit_eV": 0.78, "dimensions_of_bonding": 3, "is_polar": false, "nearest_neighbours_Å": {"Sc–H": 2.19, "Sc–Te": 2.97}, "neighbours": {"Sc": "3 H at 2.19 Å and 6 Te at 2.97 Å", "H": "3 Sc at 2.19 Å", "Te": "6 Sc at 2.97 Å"}, "shortest_distances_of_other_pairs_Å": {"Sc–Sc": 3.8}, "lowest_mixture_of_other_formulas": [{"formula": "Sc2Te3", "space_group": "Fddd", "share_of_atoms": 0.556, "formation_energy_eV_per_atom": -1.443, "structure_is_from": "the Materials Project"}, {"formula": "ScH3", "space_group": "P6_3cm", "share_of_atoms": 0.444, "formation_energy_eV_per_atom": -0.602, "structure_is_by_analogy": true}], "energy_above_that_mixture_meV_per_atom": 14}, "notes_on_the_results": {"notes": ["Through its 3 H and 6 Te, Sc shares faces with 8 Sc, and corners with 12 Sc.", "The relaxed crystal is itself among the listed phases, one from Alexandria.", "No moments survive from a start with parallel spins.", "The band gap is indirect, from A to K. The least direct gap lies at A.", "Without spin–orbit coupling, a narrow gap in r²SCAN of a compound of Sb, Te, Hg or Tl can be too wide as well as too narrow."]}, "run_times": {"relaxation_and_ground_state": ["r²SCAN single point, 4 runs (3 atoms): from 5 s (294 k-points) to 10 s (10×10×10 k-mesh) on 4 vCPUs (Intel Xeon), summing to 29 s.", "r²SCAN relaxation (3 atoms, 448 k-points, 4 steps): 8 s on 4 vCPUs (Intel Xeon).", "r²SCAN single point with band energies, 2 runs (3 atoms, 8×8×8 k-mesh): 5 s (bands at 19 k-points) and 6 s (bands at 187 k-points) on 4 vCPUs (Intel Xeon).", "r²SCAN+SOC single point with band energies (3 atoms, 294 k-points, bands at 9 k-points): 8 s on 4 vCPUs (Intel Xeon).", "Together these used 3.7 vCPU-minutes."]}}